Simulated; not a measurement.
{"formula": "CaRuO3", "space_group": "Pnma", "property": "dilute substitutional solute", "of": {"solute": "Si"}, "method": {"name": "r²SCAN supercell, relaxed in a fixed cell and corrected for its strain", "program": "dft", "known_error": "In pure non-magnetic metals, plain r²SCAN missed 22 measured heats of solution by 0.13 eV on average and up to 0.5, 32 changes of volume by 0.6 Å³ and up to 3.8, with transition metals' the worst, and 18 bindings with a vacancy by 0.07 eV and up to 0.2, and all three heats at saturation were 0.3 to 0.7 eV too high; no compound was checked; no magnet was checked in this functional."}, "notes": ["One atom of Si took the place of one of Ru or Ca or O in a ferromagnetic supercell of 80 atoms that repeats every 10.7 Å, and the atoms were relaxed in the fixed cell. Each of four unlike sites was calculated.", "An element's sites are numbered in the order in which the structure lists them.", "The remaining notes are on the crystal's structure and ground state.", "Without a U, r²SCAN can turn an insulating oxide or halide with moments into a metal.", "r²SCAN can give a metal moments that are too large, or that the real one lacks, and can choose the wrong order."], "caution": "The crystal's structure or ground state is in some doubt; see the notes after the results.", "values": {"replaces": "Ru", "heat_of_solution_from_its_element_eV": -5.79, "chemical_potential_of_the_replaced_atom_for_that_heat_from_its_element_eV": -1.4, "heat_of_solution_at_saturation_eV": 1.73, "change_of_volume_Å3_per_solute_atom": -9.1}, "structure": {"cell": {"a": 5.548, "b": 7.655, "c": 5.337}, "sites": [["Ca", "4c", 0.0599, 0.25, 0.4836], ["Ru", "4a", 0, 0, 0], ["O", "4c", 0.4734, 0.25, 0.5963], ["O", "8d", 0.2023, 0.5481, 0.6975]], "relaxed_in": "r²SCAN", "starting_structure": "a measured one from the Crystallography Open Database"}, "ground_state": {"method": "r²SCAN", "program": "dft", "energy_above_hull_meV_per_atom": 0, "magnetic_order": "ferromagnetic"}, "notes_on_the_results": {"notes": ["Its heat of solution on Ru is −5.79 eV, counted from Si (space group Fd-3m), so dissolving it gives off heat. That is for the growth of the host that favours the solute most, with a chemical potential, counted from the element at 0 K, of −1.40 eV for Ru, in equilibrium with O₂ gas at 1000 K and 1 bar and solid Ca₄Ru₂O₉ (structure by analogy). The heat would be −2.80 eV on Ca, 1.86 eV on O1 and 3.33 eV on O2, in the growth that favours each. So those differences needn't be site preferences. The Si prefers the site of Ru to that of Ca by 3.01 eV where the host is grown poorest in Ru, the site of Ru to that of Ca by 2.96 eV where it is poorest in Ca, and the site of Ru to that of Ca by 2.81 eV where it is poorest in O. At saturation the heat on Ru is 1.73 eV, with chemical potentials, counted from the elements at 0 K, of −6.12 eV for Si and 0.00 eV for Ru, in equilibrium with solid RuO₂ from the Materials Project and solid Ca₂SiO₄ from the Materials Project. The higher the heat at saturation, the less dissolves.", "With the Si on Ru, relaxing moves the nearest atoms: 6 O by 0.16 Å inwards. The Si stays on the site, and as nearest neighbours has 6 O at 1.83 Å. By the cell's stress and the host's bulk modulus, each atom of Si would shrink the crystal by 9.1 Å³, or 81% of a mean atom's volume. For the fixed cell's strain, 0.04 eV has been taken off its energy there. For a large misfit, larger cells changed the heats by up to 0.2 eV in our three tests, and may change them by more. The Si has next to no moment. It changes the crystal's net moment by −2.00 μB.", "On Ca the Si would change the volume by −5.8 Å³, and has 9 O at 1.68 to 3.13 Å. On O1 it would change the volume by +8.5 Å³, ends 1.36 Å off the site, and has 3 O at 1.73 Å. On O2 it would change the volume by +13.9 Å³, ends 0.65 Å off the site, and has 1 O at 1.71 Å.", "No site between the atoms was calculated. Each cell was relaxed again after the Si had been pushed 0.3 Å off its place, so that no symmetry could hold it. That gained no more than 0.02 eV. A lower form may still have been missed. Zero-point motion and the entropy of vibrations are left out.", "The remaining notes are on the crystal's structure and ground state.", "The ground state leaves out spin–orbit coupling, which is strong on Ru, and can change or remove the moments, and with them the order and any gap."]}, "run_times": {"this_property": ["Choice of a supercell: 2 s on 16 vCPUs (Intel Xeon).", "r²SCAN single point, 7 runs (spin-polarised): from 32 s (20 atoms, 768 k-points) to 13 min (80 atoms, 192 k-points) on 16 vCPUs (AMD EPYC), summing to 40 min.", "r²SCAN relaxation in a fixed cell, 12 runs (80 atoms, 16 k-points, spin-polarised): from 57 s (5 steps) to 3.3 min (13 steps) on 16 vCPUs (AMD EPYC), summing to 23 min.", "Together these used 17 vCPU-hours.", "Its runs, timed or not, include those on the perfect crystal, but not any shared ones behind its elements' energies and its competing phases."]}}